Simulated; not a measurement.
{"material": "BiOI on PtSe₂", "family": "stacked monolayers of unlike semiconductors", "design": {"first": "PtSe2", "second": "BiOI"}, "what": "The band offsets of one monolayer on another. The barrier for an electron is the second sheet's conduction edge less the first's, and for a hole the first's valence edge less the second's. Where a sheet's two faces are of different elements, the one named last faces the other sheet. A polar sheet's free structure may be given either way up. No sheet's stability was tested. Structures are Cartesian, in Å.", "method": "Each free sheet is relaxed in r²SCAN+rVV10 within its structure type, after a rough relaxation in PBEsol. Its band edges against the vacuum are HSE06's, with r²SCAN's shift by spin–orbit coupling. A slightly strained common cell, relaxed in r²SCAN+rVV10, adds the dipole that joining makes. It stands for a twisted or incommensurate stack, on which the spacing and binding depend. The sheets' mixing of states and screening of each other are left out, as are excitons, and an alloy is one ordered cell. All is in VASP, without spin polarisation.", "check_against_measurements": {"summary": "No barrier for electrons was scored against a measurement in this family. Five between dichalcogenides of Mo, W or Pt were missed by 0.07 eV on average (Baranowski 2017, Li 2021, Catanzaro 2023, Zhao 2024, Zhang 2025). The one that was found for another sheet, from MoS₂ into BN, is converted from two measurements for holes that disagree (Xing 2020, Huberich 2026), and the calculation is 1.3 eV under their mean. The barrier for holes failed its check, mostly through doubtful measurements that it missed by up to 2.8 eV, as from WSe₂ into SnS₂ (Zribi 2019). It was 0.4 to 0.5 eV too small into BN from three dichalcogenides (Ulstrup 2019, Sushko 2020, Magorrian 2022), and 0.4 too large from MoSe₂ into PbI₂ (Xiao 2020). From WS₂ into GaS it is 0.97 eV, against 0.58 for stoichiometric GaS and 0.92 for a sulphur-poor film (Lu 2021). The least change below is a guess from those misses. No binding energy was checked.", "properties": {"barrier for electrons": {"bar": "unchecked", "least_change_taken_as_resolved": "0.6 eV"}}, "failed": {"barrier for holes": "an error in a change of 1.12 eV, against a bar of 0.35 and 1.07 for predicting no change, mostly through three doubtful measurements among nine"}}, "first": {"name": "PtSe2", "formula": "PtSe2", "structure_type": "octahedra, like CdI₂", "edges_against_the_facing_vacuum_eV": {"r2SCAN": {"valence": -5.928, "conduction": -4.34}, "HSE06": {"valence": -6.099, "conduction": -4.167}, "HSE06_with_spin_orbit_shift": {"valence": -5.895, "conduction": -4.154}}, "edges_in_this_cell's_zone": ["Γ", "0.49 Å⁻¹ from Γ"], "gap_eV": 1.741, "least_direct_gap_eV": 2.075, "vacuum_rise_from_far_to_facing_side_eV": 0.0, "before_relaxing": {"symbols": ["Se", "Pt", "Se"], "cell": [[3.6608, 0.0, 0.0], [-1.8304, 3.170346, 0.0], [0.0, 0.0, 16.888908]], "positions": [[-0.0, 2.113564, 7.0], [0.0, 0.0, 8.444454], [1.8304, 1.056782, 9.888908]]}, "relaxed": {"symbols": ["Se", "Pt", "Se"], "cell": [[3.688999, 0.0, 0.0], [-1.844499, 3.194767, 0.0], [0.0, 0.0, 16.65252]], "positions": [[-0.0, 2.129845, 7.0], [-0.0, 0.0, 8.32626], [1.844499, 1.064922, 9.65252]]}}, "second": {"name": "BiOI", "formula": "BiOI", "structure_type": "square, like PbFCl", "edges_against_the_facing_vacuum_eV": {"r2SCAN": {"valence": -6.579, "conduction": -4.633}, "HSE06": {"valence": -6.897, "conduction": -4.55}, "HSE06_with_spin_orbit_shift": {"valence": -6.764, "conduction": -4.75}}, "edges_in_this_cell's_zone": ["0.72 Å⁻¹ from Γ", "Γ"], "gap_eV": 2.015, "least_direct_gap_eV": 2.223, "vacuum_rise_from_far_to_facing_side_eV": 0.0, "before_relaxing": {"symbols": ["I", "Bi", "O", "O", "Bi", "I"], "cell": [[3.876, 0.0, 0.0], [0.0, 3.876, 0.0], [0.0, 0.0, 19.9368]], "positions": [[0.0, 1.938, 7.0], [1.938, 0.0, 8.76], [0.0, 0.0, 9.9684], [1.938, 1.938, 9.9684], [0.0, 1.938, 11.1768], [1.938, 0.0, 12.9368]]}, "relaxed": {"symbols": ["I", "Bi", "O", "O", "Bi", "I"], "cell": [[3.985618, 0.0, 0.0], [0.0, 3.985618, 0.0], [0.0, 0.0, 20.15676]], "positions": [[0.0, 1.992809, 7.0], [1.992809, 0.0, 8.855105], [0.0, 0.0, 10.07838], [1.992809, 1.992809, 10.07838], [0.0, 1.992809, 11.301655], [1.992809, 0.0, 13.15676]]}}, "alignment": "type II, with electrons in BiOI and holes in PtSe₂, 1.03 eV apart", "barriers_from_first_into_second_eV": {"electron": -0.707, "hole": 0.981}, "stack": {"principal_strains": [[0.0271, -0.02], [0.0212, -0.025]], "spacing_A": 3.611, "rigid_binding_meV_per_A2": 12.63, "rise_of_second_sheet_by_the_dipole_eV": -0.112, "before_relaxing": {"symbols": ["Se", "Pt", "Se", "Se", "Pt", "Se", "Se", "Pt", "Se", "Se", "Pt", "Se", "Se", "Pt", "Se", "Se", "Pt", "Se", "Se", "Pt", "Se", "Se", "Pt", "Se", "Se", "Pt", "Se", "Se", "Pt", "Se", "Se", "Pt", "Se", "Se", "Pt", "Se", "Se", "Pt", "Se", "Se", "Pt", "Se", "Se", "Pt", "Se", "Se", "Pt", "Se", "I", "Bi", "O", "O", "Bi", "I", "I", "Bi", "O", "O", "Bi", "I", "I", "Bi", "O", "O", "Bi", "I", "I", "Bi", "O", "O", "Bi", "I", "I", "Bi", "O", "O", "Bi", "I", "I", "Bi", "O", "O", "Bi", "I", "I", "Bi", "O", "O", "Bi", "I", "I", "Bi", "O", "O", "Bi", "I", "I", "Bi", "O", "O", "Bi", "I", "I", "Bi", "O", "O", "Bi", "I", "I", "Bi", "O", "O", "Bi", "I", "I", "Bi", "O", "O", "Bi", "I"], "cell": [[12.691653, 0.0, 0.0], [5.720016, 14.954779, 0.0], [0.0, 0.0, 26.28328]], "positions": [[14.337571, 11.216084, 7.0], [15.316982, 13.085431, 8.32626], [13.201707, 13.085431, 9.65252], [14.494023, 7.477389, 7.0], [15.473435, 9.346737, 8.32626], [13.35816, 9.346737, 9.65252], [11.242884, 9.346736, 7.0], [12.222295, 11.216084, 8.32626], [10.10702, 11.216084, 9.65252], [11.399336, 5.608042, 7.0], [12.378748, 7.477389, 8.32626], [10.263473, 7.477389, 9.65252], [11.555789, 1.869347, 7.0], [12.5352, 3.738695, 8.32626], [10.419925, 3.738695, 9.65252], [7.991744, 11.216084, 7.0], [8.971156, 13.085431, 8.32626], [6.855881, 13.085431, 9.65252], [8.148197, 7.477389, 7.0], [9.127608, 9.346737, 8.32626], [7.012334, 9.346737, 9.65252], [8.304649, 3.738694, 7.0], [9.284061, 5.608042, 8.32626], [7.168786, 5.608042, 9.65252], [8.461102, -0.0, 7.0], [9.440513, 1.869347, 8.32626], [7.325239, 1.869347, 9.65252], [4.897057, 9.346736, 7.0], [5.876469, 11.216084, 8.32626], [16.452847, 11.216084, 9.65252], [5.05351, 5.608042, 7.0], [6.032921, 7.477389, 8.32626], [3.917647, 7.477389, 9.65252], [5.209963, 1.869347, 7.0], [6.189374, 3.738695, 8.32626], [4.074099, 3.738695, 9.65252], [11.086431, 13.085431, 7.0], [6.345826, -0.0, 8.32626], [4.230552, -0.0, 9.65252], [1.958823, 3.738694, 7.0], [2.938234, 5.608042, 8.32626], [13.514612, 5.608042, 9.65252], [2.115276, -0.0, 7.0], [3.094687, 1.869347, 8.32626], [0.979412, 1.869347, 9.65252], [17.432258, 13.085431, 7.0], [0.0, 0.0, 8.32626], [10.576378, -0.0, 9.65252], [11.660841, 13.255431, 19.28328], [9.068897, 12.0092, 17.428175], [9.783899, 13.878547, 16.2049], [10.945839, 11.386084, 16.2049], [11.660841, 13.255431, 14.981625], [9.068897, 12.0092, 13.12652], [15.414723, 12.0092, 19.28328], [12.82278, 10.762968, 17.428175], [13.537782, 12.632316, 16.2049], [14.699721, 10.139852, 16.2049], [15.414723, 12.0092, 14.981625], [12.82278, 10.762968, 13.12652], [6.476954, 10.762968, 19.28328], [3.88501, 9.516737, 17.428175], [4.600012, 11.386084, 16.2049], [5.761952, 8.893621, 16.2049], [6.476954, 10.762968, 14.981625], [3.88501, 9.516737, 13.12652], [10.230837, 9.516737, 19.28328], [7.638893, 8.270505, 17.428175], [8.353895, 10.139852, 16.2049], [9.515835, 7.647389, 16.2049], [10.230837, 9.516737, 14.981625], [7.638893, 8.270505, 13.12652], [13.984719, 8.270505, 19.28328], [11.392776, 7.024274, 17.428175], [12.107778, 8.893621, 16.2049], [13.269717, 6.401158, 16.2049], [13.984719, 8.270505, 14.981625], [11.392776, 7.024274, 13.12652], [5.04695, 7.024274, 19.28328], [2.455006, 5.778042, 17.428175], [3.170008, 7.647389, 16.2049], [4.331948, 5.154926, 16.2049], [5.04695, 7.024274, 14.981625], [2.455006, 5.778042, 13.12652], [8.800832, 5.778042, 19.28328], [6.208889, 4.53181, 17.428175], [6.923891, 6.401158, 16.2049], [8.08583, 3.908695, 16.2049], [8.800832, 5.778042, 14.981625], [6.208889, 4.53181, 13.12652], [12.554715, 4.53181, 19.28328], [9.962772, 3.285579, 17.428175], [10.677774, 5.154926, 16.2049], [11.839713, 2.662463, 16.2049], [12.554715, 4.53181, 14.981625], [9.962772, 3.285579, 13.12652], [3.616946, 3.285579, 19.28328], [1.025002, 2.039347, 17.428175], [1.740004, 3.908695, 16.2049], [2.901943, 1.416232, 16.2049], [3.616946, 3.285579, 14.981625], [1.025002, 2.039347, 13.12652], [7.370828, 2.039347, 19.28328], [4.778885, 0.793116, 17.428175], [5.493887, 2.662463, 16.2049], [6.655826, 0.17, 16.2049], [7.370828, 2.039347, 14.981625], [4.778885, 0.793116, 13.12652], [11.124711, 0.793116, 19.28328], [14.252784, 14.501663, 17.428175], [9.24777, 1.416232, 16.2049], [16.129726, 13.878547, 16.2049], [11.124711, 0.793116, 14.981625], [14.252784, 14.501663, 13.12652], [7.906958, 14.501663, 19.28328], [5.315014, 13.255431, 17.428175], [0.31, 0.17, 16.2049], [7.191956, 12.632316, 16.2049], [7.906958, 14.501663, 14.981625], [5.315014, 13.255431, 13.12652]]}, "relaxed": {"symbols": ["Se", "Pt", "Se", "Se", "Pt", "Se", "Se", "Pt", "Se", "Se", "Pt", "Se", "Se", "Pt", "Se", "Se", "Pt", "Se", "Se", "Pt", "Se", "Se", "Pt", "Se", "Se", "Pt", "Se", "Se", "Pt", "Se", "Se", "Pt", "Se", "Se", "Pt", "Se", "Se", "Pt", "Se", "Se", "Pt", "Se", "Se", "Pt", "Se", "Se", "Pt", "Se", "I", "Bi", "O", "O", "Bi", "I", "I", "Bi", "O", "O", "Bi", "I", "I", "Bi", "O", "O", "Bi", "I", "I", "Bi", "O", "O", "Bi", "I", "I", "Bi", "O", "O", "Bi", "I", "I", "Bi", "O", "O", "Bi", "I", "I", "Bi", "O", "O", "Bi", "I", "I", "Bi", "O", "O", "Bi", "I", "I", "Bi", "O", "O", "Bi", "I", "I", "Bi", "O", "O", "Bi", "I", "I", "Bi", "O", "O", "Bi", "I", "I", "Bi", "O", "O", "Bi", "I"], "cell": [[12.691653, 0.0, 0.0], [5.720016, 14.954779, 0.0], [0.0, 0.0, 26.428386]], "positions": [[14.356835, 11.188166, 7.005246], [15.316367, 13.085878, 8.328977], [13.182549, 13.109673, 9.64814], [14.509995, 7.448149, 7.006669], [15.475309, 9.34615, 8.328218], [13.345972, 9.368588, 9.646434], [11.257871, 9.317165, 7.003135], [12.224607, 11.214312, 8.323217], [10.098976, 11.240094, 9.640445], [11.413488, 5.582512, 7.0], [12.378039, 7.47671, 8.32496], [10.243227, 7.509072, 9.6394], [11.567658, 1.83903, 7.001484], [12.535685, 3.739558, 8.313867], [10.409539, 3.772586, 9.629094], [8.003792, 11.185907, 7.000326], [8.971707, 13.082295, 8.318646], [6.847963, 13.11411, 9.642566], [8.160215, 7.450772, 7.001799], [9.12662, 9.346654, 8.321868], [6.99333, 9.382567, 9.641337], [8.316628, 3.708962, 7.004569], [9.283113, 5.610358, 8.318191], [7.157589, 5.639395, 9.644533], [8.475252, -0.02782, 7.00622], [9.439767, 1.86913, 8.32702], [7.310221, 1.899238, 9.654669], [4.912339, 9.319491, 7.005281], [5.87545, 11.217996, 8.323694], [16.435657, 11.249039, 9.648168], [5.067359, 5.579477, 7.008084], [6.032646, 7.47809, 8.325913], [3.903867, 7.503045, 9.651379], [5.228358, 1.842039, 7.00503], [6.18925, 3.738586, 8.330196], [4.05716, 3.765699, 9.6529], [11.105256, 13.057011, 7.003488], [6.346386, -0.000569, 8.327572], [4.209814, 0.019683, 9.635945], [1.977806, 3.711757, 7.000835], [2.937957, 5.607285, 8.329561], [13.494683, 5.633941, 9.645818], [2.131021, -0.029112, 7.001446], [3.096311, 1.869222, 8.320491], [0.963343, 1.895647, 9.624198], [17.442105, 13.056322, 7.002527], [-0.000639, -0.002239, 8.320107], [10.564596, 0.030962, 9.650407], [11.660679, 13.254477, 19.428056], [9.069293, 12.009947, 17.566756], [9.782524, 13.878122, 16.347499], [10.944939, 11.385992, 16.331728], [11.663573, 13.255275, 15.115515], [9.060226, 12.015796, 13.25173], [15.414476, 12.008628, 19.427802], [12.823863, 10.763136, 17.566121], [13.537449, 12.632761, 16.346181], [14.699517, 10.1405, 16.331124], [15.415769, 12.010059, 15.114096], [12.818602, 10.770957, 13.24853], [6.476951, 10.762316, 19.427766], [3.885159, 9.517312, 17.566138], [4.599951, 11.385844, 16.345946], [5.762542, 8.894471, 16.331068], [6.476794, 10.764186, 15.115591], [3.88562, 9.513945, 13.245529], [10.230904, 9.516565, 19.427719], [7.637982, 8.269994, 17.566281], [8.353824, 10.139827, 16.345791], [9.516675, 7.648168, 16.331581], [10.231349, 9.517276, 15.116776], [7.644702, 8.26068, 13.251147], [13.98446, 8.27105, 19.427738], [11.392686, 7.023185, 17.566204], [12.107905, 8.894269, 16.345634], [13.271211, 6.402712, 16.332483], [13.984435, 8.269404, 15.114791], [11.402897, 7.020311, 13.25312], [5.047032, 7.024661, 19.428047], [2.455506, 5.777272, 17.566605], [3.170072, 7.647453, 16.346218], [4.332575, 5.156396, 16.332583], [5.044291, 7.02378, 15.114083], [2.461229, 5.777942, 13.247281], [8.801143, 5.778437, 19.428083], [6.20907, 4.530831, 17.566401], [6.924782, 6.400939, 16.347393], [8.084439, 3.909395, 16.333218], [8.798425, 5.779348, 15.116604], [6.205607, 4.525364, 13.251014], [12.554487, 4.532139, 19.428003], [9.963179, 3.285321, 17.565275], [10.678789, 5.155911, 16.347797], [11.83886, 2.662957, 16.333582], [12.555678, 4.532994, 15.117249], [9.95626, 3.277595, 13.268942], [3.616722, 3.285254, 19.428308], [1.025357, 2.040103, 17.565096], [1.739684, 3.91054, 16.349146], [2.903044, 1.416345, 16.333849], [3.61953, 3.286042, 15.114674], [1.025972, 2.042557, 13.276552], [7.37095, 2.039035, 19.428386], [4.778702, 0.793804, 17.565918], [5.493943, 2.663151, 16.349208], [6.656172, 0.169228, 16.333178], [7.370465, 2.04004, 15.11395], [4.784563, 0.802164, 13.261517], [11.124664, 0.792946, 19.428118], [14.252552, 14.503061, 17.566224], [9.24836, 1.4152, 16.349199], [16.128699, 13.877973, 16.332227], [11.122776, 0.792774, 15.116232], [14.253108, 14.504477, 13.246583], [7.906764, 14.500801, 19.428081], [5.314961, 13.257495, 17.566643], [0.309304, 0.168219, 16.349015], [7.190877, 12.632122, 16.331966], [7.907812, 14.500451, 15.117335], [5.307944, 13.255334, 13.247146]]}}, "run_times": ["r²SCAN+rVV10 relaxation of a free sheet in VASP, on 9×9 k-points (3 atoms): 258 s on 16 vCPUs (Intel Xeon).", "r²SCAN and HSE06 bands of a free sheet in VASP, on 12×12 k-points, 2 runs (3 to 6 atoms): 101 to 904 s each on 16 vCPUs (AMD EPYC).", "r²SCAN bands of a free sheet with spin–orbit coupling in VASP, on 24×24 k-points, 2 runs (3 to 6 atoms): 111 to 662 s each on 16 vCPUs (AMD EPYC).", "r²SCAN+rVV10 relaxation of a free sheet in VASP, on 8×8 k-points (6 atoms): 801 s on 16 vCPUs (AMD EPYC).", "r²SCAN+rVV10 search for the stack's spacing in VASP, on 2×2 k-points (120 atoms): 4,459 s on 60 vCPUs (AMD EPYC).", "r²SCAN+rVV10 relaxation of the stack in VASP, on 2×2 k-points (120 atoms): 3,577 s on 60 vCPUs (AMD EPYC).", "r²SCAN+rVV10 energy and dipole of the stack in VASP, on 2×2 k-points (120 atoms): 1,093 s on 60 vCPUs (Intel Xeon).", "r²SCAN+rVV10 energy and dipole of the stack's lower sheet in VASP, on 2×2 k-points (48 atoms): 620 s on 60 vCPUs (AMD EPYC).", "r²SCAN+rVV10 energy and dipole of the stack's upper sheet in VASP, on 2×2 k-points (72 atoms): 1,178 s on 60 vCPUs (AMD EPYC)."]}